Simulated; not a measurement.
{"formula": "SrMnCr2O8", "space_group": "P-3m1", "property": "refractive index and optical absorption", "method": {"name": "r²SCAN+U by independent particles, moved to HSE06's gap, without excitons, local fields, phonons or spin–orbit coupling", "program": "dft", "known_error": "We have no test on magnets, and in our tests on 54 other crystals with direct gaps over 1.2 eV, it missed the refractive index measured below the gap by 3% on average."}, "notes": ["In a magnet one shift for all transitions is crude, and those within an ion's own shell, which colour many such crystals, are missing.", "The onsets share the error of HSE06's gap. In our tests on 44 magnetic insulators of 3d metals, HSE06 missed the measured gap, mostly an edge of absorption, by 0.7 eV on average, and was usually too wide.", "The remaining notes are on the crystal's structure and ground state.", "In our tests on oxides of divalent Mn or Ni, the gap in r²SCAN with a U was mostly too narrow, by up to 1.8 eV.", "r²SCAN+U can choose the wrong magnetic order, or give one to a crystal that really has none."], "caution": "The crystal's structure or ground state is in some doubt; see the notes after the results.", "structure": {"cell": {"a": 5.464, "c": 6.912}, "sites": [["Sr", "1a", 0, 0, 0], ["Mn", "1b", 0, 0, 0.5], ["Cr", "2d", "1/3", "2/3", 0.2259], ["O", "2d", "1/3", "2/3", 0.992], ["O", "6i", 0.1677, 0.8323, 0.3005]], "relaxed_in": "r²SCAN+U (U = 1.7 eV on Mn and 1 eV on Cr)", "starting_structure": "a calculated one from the Alexandria database"}, "values": {"refractive_index_at_long_wavelengths": 2.14, "electronic_permittivity": 4.58, "refractive_index_at_589_nm": 2.31, "refractive_index_at_589_nm_by_polarisation": {"across c": 2.34, "along c": 2.23}, "birefringence_at_long_wavelengths": 0.06, "birefringence_at_589_nm": 0.113, "abbe_number": null, "onset_of_direct_absorption_at_1_per_μm_eV": 2.7, "onset_above_band_gap_eV": 0.03, "onset_of_direct_absorption_at_10_per_μm_eV": 2.86, "direct_absorption_at_589_nm_per_μm": 0, "efficiency_of_an_ideal_solar_cell_0.5_μm_thick_by_direct_absorption_percent": 7.6}, "ground_state": {"method": "r²SCAN+U", "program": "dft", "energy_above_hull_meV_per_atom": 65, "magnetic_order": "ferromagnetic", "kind_of_order_is_decided_in_this_method": false}, "notes_on_the_results": {"notes": ["Every transition is moved up by 0.93 eV, which makes the least direct gap 2.67 eV, as in HSE06. That is also its band gap, to within 0.02 eV.", "The transition across r²SCAN+U's least direct gap, at L, is weak: its Kane energy 2|p|²/m is 0.15 eV, as a mean over polarisations (0.22 across c and 0.00 along c). The first transition at that point whose mean Kane energy is 1 eV or more lies 1.62 eV higher.", "Some polarisation reaches 1 per μm at 2.68 eV, and at 2.80 eV all of them do, a spread of 0.11 eV. By axis, it is first reached at 2.68 eV across c and 2.80 eV along c.", "Up to 10 eV, the mean ε₂, smoothed, has peaks of 3.9 at 3.0 eV, 9.4 at 4.8 eV, 4.6 at 6.4 eV and 3.6 at 8.3 eV.", "The mean index rises by 0.2222 from 656 to 486 nm, for an Abbe number of 5.9, which doesn't count, since the crystal absorbs at or near those wavelengths.", "Sunlight (AM1.5G) offers 4.4 mA/cm² above the band gap of 2.66 eV, of which a film 500 nm thick on a mirror, with no reflection at its front, absorbs 3.5. With only the radiative loss of a perfect absorber with that gap, a film's efficiency would be 7.6%.", "The remaining notes are on the crystal's structure and ground state.", "The magnetic order is undecided, since the lowest states are too close to rank with confidence.", "The gap depends on the order: in r²SCAN+U and on the same k-points, another state, with opposed spins and no net moment, has a gap that is 0.08 eV wider."]}, "run_times": {"this_property": ["HSE06 single point with band energies (12 atoms, 36 k-points, bands at 3 k-points, spin-polarised): 24 s on 16 vCPUs (AMD EPYC).", "r²SCAN+U single point with independent-particle optics, 2 runs (12 atoms, 288 k-points, spin-polarised): 64 s (1 k-point for the optics, 38 empty bands) and 8.2 min (58 empty bands) on 4 vCPUs (AMD EPYC).", "Together these used 43 vCPU-minutes."]}}